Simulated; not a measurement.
{"title": "Co-reactant's ligand exchange, on amorphous SiO₂ with 4.1 OH per nm²: first Si₂Cl₆ binds at O–H and loses Cl as HCl; then the grafted group loses Cl as HCl to another O–H; and in this step H₂O replaces the grafted group's Cl with OH, releasing HCl", "sort": "co-reactant's ligand exchange", "process": "Steps of this sort occur in a co-reactant's half-cycle of atomic layer deposition. These molecules and this surface are one of many combinations that were calculated for comparison, and need not be a working process.", "equation": "(O)₂Si(SiCl₃)Cl* + H₂O → (O)₂Si(SiCl₃)(OH)* + HCl", "notation": "A star marks what is bound to the surface. The atoms before a grafted atom count the surface's hydrogens that its ligands have taken, and it may be bonded to more. SiCl₃ is trichlorosilyl.", "surface": "amorphous SiO₂ with 4.1 OH per nm², carrying the product of O–H* + Si₂Cl₆ → O–Si(SiCl₃)Cl₂* + HCl, and then of O–H* + O–Si(SiCl₃)Cl₂* → (O)₂Si(SiCl₃)Cl* + HCl. Its Si atom is bonded to two O of the face's own", "molecules": ["Si₂Cl₆, hexachlorodisilane (HCDS)", "H₂O, water", "HCl, hydrogen chloride"], "series": [{"series": "on amorphous SiO₂ with 4.1 OH per nm²: first a precursor of Si binds at O–H and loses Cl as HCl; then the grafted group loses Cl as HCl to another O–H; and in this step H₂O replaces the grafted group's Cl with OH, releasing HCl", "what_changes": "the rest of the precursor", "here": "Si₂Cl₆"}, {"series": "on amorphous SiO₂ with 4.1 OH per nm²: H₂O replaces one Cl of grafted Si₂Cl₆", "what_changes": "the number of ligands lost to the surface before", "here": 2}], "method": {"slab": "The slab was cut from a glass that the learned potential PET-MAD-S 1.6 quenched from the melt, and that r²SCAN+rVV10 relaxed to zero stress. Its lower part is held, and the cut bonds there are capped with H or OH. That potential chose which silanols to condense, and annealed the top, and r²SCAN+rVV10 then chose among several forms. This is one patch of 1.5 nm² of one glass, whose sites differ from each other and from other patches'. It has strained small rings, and hollows about 5 Å deep. The first exchange was kept to silanols with another Si's within 3.2 Å, so that a second is in reach. For this record DFT relaxed all but the 34 held atoms of the slab's 105 (Si₃₁H₁₀O₆₀Cl₄), in a periodic cell of 12.05 by 12.04 Å at 91° (1.45 nm²) that is 27.5 Å high. Any DFT that went into making the slab beforehand, as for its lattice constants, was done in our DFT code, another plane-wave PAW code.", "dft": "Plane-wave PAW DFT in VASP 6.6.1, with a cutoff of 500 eV, the Γ point alone, Gaussian smearing of 0.01 eV and a dipole correction. Each gas is one molecule in a box, at the same cutoff. The PAW datasets are VASP's Cl_h, H_GW, O_GW_new and Si, whose projectors are applied in real space on slabs. Structures were converged on r²SCAN+rVV10's own forces, to 0.03 eV/Å unless a doubt says otherwise, by our optimiser, in which a learned potential only chooses the next point. Each energy is then a single point from a fresh start, with its total moment held at a whole number. Where a closed shell on a slab had orbitals that polarise easily, or a narrow gap, a start with opposed moments was tried too, and a triplet if that won, if the gap was narrow or, in r²SCAN+rVV10, if one atom had filled and empty levels close together. A molecule with a small gap was tried at other total moments. Other methods began from r²SCAN+rVV10's moments, and on a slab kept an open shell's total. The lowest state is given, and that search can miss a lower one. The values in HSE06-D3(BJ), rev-vdW-DF2 and RPBE are such single points on r²SCAN+rVV10's structures, and not those methods' own minima or saddles. RPBE has no dispersion term, so can put a state that dispersion binds, as it does a large adsorbed molecule, far too high. Short launches in RPBE start each run, seed its spins, and print the charges of r²SCAN+rVV10's orbitals, which they then hold still. Their energies and forces, of which VASP can warn, aren't used.", "search": "Paths were searched with the potential PET-MAD (PET-MAD-S 1.6, learned from r²SCAN without spin), with D3(BJ) added. From 2 choices of reacting atoms it relaxed 224 poses with the bonds half made, tried to climb from 32 of them to saddles, and drove the bonds from 20 other starts, and found 44 paths, repeats included. The choices were of these sorts: at the grafted Si, with the molecule's hydrogen going straight to the Cl; at the grafted Si, with the molecule's proton passed on by an OH bonded to one Si. A second learned potential made 184 further searches for saddles and relaxed 200 poses of the adsorbed gas. The path that is given began as the second potential's proposal. 5 of the lowest paths were then tried in DFT. The record gives one that runs downhill from the gas if there is one, and otherwise the lowest, preferring those without side reactions. Each saddle has a negative curvature in DFT, and was followed down on both sides. A lower path, or another reaction altogether, may exist. Any barrier between the gas and the path's start wasn't searched for in DFT.", "clusters": "A value “on a cluster” is the slab's in HSE06-D3(BJ), plus the named method's less HSE06-D3(BJ)'s on H7ClO3Si2, which is cut from each structure around the reacting atoms, with H on its 5 cut bonds. A gas is its own cluster. Those runs are PySCF's, all-electron and scalar-relativistic (X2C), with density fitting and no counterpoise correction. The functionals are in x2c-TZVPPall with added diffuse functions, and the VV10 and rVV10 terms are evaluated on densities that were converged without them. CCSD(T) is on restricted Hartree–Fock orbitals in x2c-TZVPPall, with a frozen core, and without the empty natural orbitals that MP2 and HSE06 hardly fill. MP2 adds those orbitals and the step to x2c-QZVPPall with diffuse functions, without extrapolating. Whatever the cluster leaves out, such as most of a molecule's binding by dispersion, stays the hybrid's. As a test of the cut, the change from r²SCAN+rVV10 to HSE06-D3(BJ) in the barrier differs by 0.03 eV between cluster and slab, or 4% of that value. In six other cases, ωB97M-V's values on a cluster lay a mean 0.07 eV (6%) from its values on the whole slab in our DFT code, mostly binding more, and 0.19 eV (25%) for one adsorption.", "zero_point_terms": "They are harmonic, from the vibrations of 8 atoms at and around the reacting bonds, with all the others held. Each is for r²SCAN+rVV10's own states, and needn't suit a method whose value is between others. DFT's are from central differences of 0.03 Å, which soften the turning of an X–H, so that a free H₂'s or HF's reads up to about 200i cm⁻¹. "}, "known_errors": ["This sort of step missed our check against measurements. Against 4 measured apparent activation energies, of silanes with silica's OH and of water with Al–CH₃, with zero-point terms added, r²SCAN+rVV10 was off by 0.27 eV on average (31% of their mean size), and too low in 2. On the same structures the error was 0.26 eV (30%) in HSE06-D3(BJ), 0.28 eV (33%) in rev-vdW-DF2, 0.48 eV (56%) in RPBE. Of 5 differences over 0.3 eV between those cases, r²SCAN+rVV10 had the right sign in 3, and was off by 0.45 eV (55%) on average. One reference was measured in supercritical CO₂, and one is our slope through two measured rates. No barrier of a metal precursor, or on a nitride, was checked. As a rough test of energies, one molecule's ligand exchanges in r²SCAN+rVV10 released this share of a whole cycle's measured heat, which includes the film's condensation: 72% for Al₂O₃. These checks, and any counts of repeated searches, are from calculations in our DFT code, another code. On our DFT code's structures for 81 cases, VASP's barriers and energies differed from that code's by a mean 0.016 eV in r²SCAN+rVV10 (1.4% of their mean size), by 0.009 eV or less in HSE06-D3(BJ) and RPBE (under 1%), and by 0.031 eV in rev-vdW-DF2 (3%). In the 38 quickest of 64 cases that were repeated whole, r²SCAN+rVV10's values differed by a median 0.013 eV (1%). But three of those searches ended with another path or site, and had values up to fourfold, or 1.5 eV, apart.", "In 97 random steps of this kind, searched with one potential, a second search with twice the tries found a path more than 0.1 eV lower, or one with no barrier, in 16, where barriers averaged 0.9 eV. Three slower ones hadn't ended, and neither search can find a mechanism that wasn't among its routes.", "In our DFT code, a finer k-mesh moved barriers and reaction energies by under 0.01 eV on average (under 1%), and by 0.17 eV at most.", "Energies are electronic ones, extrapolated to no smearing, with no zero-point, thermal or entropy terms and no spin–orbit coupling. They hold for this slab and coverage, and the slab's size wasn't varied for this case."], "doubts": ["Some of these results are doubtful; see the notes after them."], "reacting_bonds": {"site_and_mechanism": "at the grafted Si, with the molecule's hydrogen going straight to the Cl", "bonds_to_form": ["H107–Cl105", "Si100–O106"], "bonds_to_break": ["O106–H107", "Si100–Cl105"]}, "outcome": "One saddle was found on the path.", "values": [{"quantity": "barrier", "definition": "The energy of the saddle less that of the adsorbed complex. The path itself starts 0.48 eV above the latter, and no barrier between those two was calculated.", "eV": {"r²SCAN+rVV10": 0.71, "CCSD(T) on a cluster": 0.91, "HSE06-D3(BJ)": 0.83, "rev-vdW-DF2": 0.72, "RPBE": 0.93, "ωB97M-V on a cluster": 0.81}, "agreement": "The slab's 3 methods with dispersion span 0.12 eV, or 17% of r²SCAN+rVV10's value.", "zero_point_term_to_add_eV": {"r²SCAN+rVV10": -0.03}}, {"quantity": "saddle's energy from the gas", "definition": "The energy of the saddle less that of the reactants apart. It's negative where the saddle lies below the gas's level.", "eV": {"r²SCAN+rVV10": 0.14, "CCSD(T) on a cluster": 0.42, "HSE06-D3(BJ)": 0.31, "rev-vdW-DF2": 0.21, "RPBE": 0.71, "ωB97M-V on a cluster": 0.3}, "agreement": "The slab's 3 methods with dispersion agree on the sign, and span 0.17 eV, or 121% of r²SCAN+rVV10's value. RPBE, without dispersion, has the same sign as r²SCAN+rVV10.", "zero_point_term_to_add_eV": {"r²SCAN+rVV10": 0.07}}, {"quantity": "reverse barrier", "definition": "The energy of the saddle less that of the path's end.", "eV": {"r²SCAN+rVV10": 0.74, "CCSD(T) on a cluster": 0.89, "HSE06-D3(BJ)": 0.75, "rev-vdW-DF2": 0.71, "RPBE": 1.05, "ωB97M-V on a cluster": 0.75}, "agreement": "The slab's 3 methods with dispersion span 0.04 eV, or 5% of r²SCAN+rVV10's value.", "zero_point_term_to_add_eV": {"r²SCAN+rVV10": 0.04}}, {"quantity": "adsorption energy", "definition": "The energy of the adsorbed complex less that of the reactants apart. It's negative where the gas binds, before it reacts. Only places near the reacting sites were searched.", "eV": {"r²SCAN+rVV10": -0.57, "CCSD(T) on a cluster": -0.5, "HSE06-D3(BJ)": -0.52, "rev-vdW-DF2": -0.51, "RPBE": -0.22, "ωB97M-V on a cluster": -0.51}, "agreement": "The slab's 3 methods with dispersion agree on the sign, and span 0.06 eV, or 11% of r²SCAN+rVV10's value. RPBE, without dispersion, has the same sign as r²SCAN+rVV10.", "zero_point_term_to_add_eV": {"r²SCAN+rVV10": 0.09}}, {"quantity": "reaction energy", "definition": "The energy of the products apart less that of the reactants apart. It's negative where the step releases energy. The surface after was relaxed from this path's end, and may not be in its lowest form.", "eV": {"r²SCAN+rVV10": -0.14, "CCSD(T) on a cluster": -0.1, "HSE06-D3(BJ)": 0.0, "rev-vdW-DF2": -0.07, "RPBE": -0.24, "ωB97M-V on a cluster": -0.06}, "agreement": "The slab's 3 methods with dispersion span 0.14 eV, or 100% of r²SCAN+rVV10's value. RPBE, without dispersion, has the same sign as r²SCAN+rVV10.", "zero_point_term_to_add_eV": {"r²SCAN+rVV10": -0.04}}, {"quantity": "reaction energy before anything leaves", "definition": "The energy of the path's end less that of the reactants apart.", "eV": {"r²SCAN+rVV10": -0.6, "CCSD(T) on a cluster": -0.47, "HSE06-D3(BJ)": -0.44, "rev-vdW-DF2": -0.5, "RPBE": -0.35, "ωB97M-V on a cluster": -0.44}, "agreement": "The slab's 3 methods with dispersion agree on the sign, and span 0.16 eV, or 27% of r²SCAN+rVV10's value. RPBE, without dispersion, has the same sign as r²SCAN+rVV10.", "zero_point_term_to_add_eV": {"r²SCAN+rVV10": 0.02}}, {"quantity": "desorption energy of what leaves", "definition": "The energy of the products apart less that of the path's end. It includes the surface's relaxation afterwards, and no barrier to it was searched for.", "eV": {"r²SCAN+rVV10": 0.46, "CCSD(T) on a cluster": 0.37, "HSE06-D3(BJ)": 0.44, "rev-vdW-DF2": 0.42, "RPBE": 0.11, "ωB97M-V on a cluster": 0.38}, "agreement": "The slab's 3 methods with dispersion agree on the sign, and span 0.04 eV, or 9% of r²SCAN+rVV10's value. RPBE, without dispersion, has the same sign as r²SCAN+rVV10.", "zero_point_term_to_add_eV": {"r²SCAN+rVV10": -0.06}}], "rate_constants": {"about": "log₁₀ of rates in s⁻¹ over one saddle at one site, by harmonic transition-state theory. Each takes its method's energies, and r²SCAN+rVV10's quantum vibrations of the atoms that the zero-point terms cover, with those under 50 cm⁻¹ raised to that. The spread is that of the methods with dispersion. It isn't the whole error, since tunnelling, other paths, anharmonic motion and the other atoms' entropy are left out. None is given where a barrier is too low for the theory, or from a molecule that the method binds by under 3kT. They haven't been checked against measurements, and aren't rates of growth or etching.", "tables": [{"of": "From the gas over the saddle. It's for a free site and an ideal gas at 1 Torr, and holds while adsorbed molecules mostly desorb again. None is given where they would mostly fill the site.", "rates": [{"celsius": 100, "log10_per_second": {"r²SCAN+rVV10": -1.0, "CCSD(T) on a cluster": -4.7, "HSE06-D3(BJ)": -3.2, "rev-vdW-DF2": -1.9, "RPBE": -8.6, "ωB97M-V on a cluster": -3.1}, "spread_in_decades": 3.7}, {"celsius": 200, "log10_per_second": {"r²SCAN+rVV10": -0.5, "CCSD(T) on a cluster": -3.4, "HSE06-D3(BJ)": -2.3, "rev-vdW-DF2": -1.3, "RPBE": -6.5, "ωB97M-V on a cluster": -2.2}, "spread_in_decades": 2.9}, {"celsius": 300, "log10_per_second": {"r²SCAN+rVV10": -0.2, "CCSD(T) on a cluster": -2.6, "HSE06-D3(BJ)": -1.7, "rev-vdW-DF2": -0.8, "RPBE": -5.2, "ωB97M-V on a cluster": -1.6}, "spread_in_decades": 2.4}, {"celsius": 400, "log10_per_second": {"r²SCAN+rVV10": 0.0, "CCSD(T) on a cluster": -2.0, "HSE06-D3(BJ)": -1.2, "rev-vdW-DF2": -0.5, "RPBE": -4.2, "ωB97M-V on a cluster": -1.2}, "spread_in_decades": 2.0}]}, {"of": "From the adsorbed complex over the saddle. The molecule can desorb instead, so this doesn't rank gases by how readily they react.", "rates": [{"celsius": 100, "log10_per_second": {"r²SCAN+rVV10": 2.4, "CCSD(T) on a cluster": -0.3, "HSE06-D3(BJ)": 0.8, "rev-vdW-DF2": 2.2, "RPBE": -0.6, "ωB97M-V on a cluster": 1.0}, "spread_in_decades": 2.7}, {"celsius": 200, "log10_per_second": {"r²SCAN+rVV10": 4.2, "CCSD(T) on a cluster": 2.1, "HSE06-D3(BJ)": 3.0, "rev-vdW-DF2": 4.1, "RPBE": 1.9, "ωB97M-V on a cluster": 3.1}, "spread_in_decades": 2.1}, {"celsius": 300, "log10_per_second": {"r²SCAN+rVV10": 5.4, "CCSD(T) on a cluster": 3.6, "HSE06-D3(BJ)": 4.4, "rev-vdW-DF2": 5.3, "RPBE": null, "ωB97M-V on a cluster": 4.5}, "spread_in_decades": 1.8}, {"celsius": 400, "log10_per_second": {"r²SCAN+rVV10": 6.2, "CCSD(T) on a cluster": 4.7, "HSE06-D3(BJ)": 5.3, "rev-vdW-DF2": 6.1, "RPBE": null, "ωB97M-V on a cluster": 5.5}, "spread_in_decades": 1.5}]}, {"of": "Backwards from the path's end over the saddle. The molecule can desorb instead, so this doesn't rank gases by how readily they react.", "rates": [{"celsius": 100, "log10_per_second": {"r²SCAN+rVV10": 1.4, "CCSD(T) on a cluster": -0.6, "HSE06-D3(BJ)": 1.3, "rev-vdW-DF2": 1.8, "RPBE": null, "ωB97M-V on a cluster": 1.3}, "spread_in_decades": 2.4}, {"celsius": 200, "log10_per_second": {"r²SCAN+rVV10": 3.6, "CCSD(T) on a cluster": 2.0, "HSE06-D3(BJ)": 3.5, "rev-vdW-DF2": 3.9, "RPBE": null, "ωB97M-V on a cluster": 3.5}, "spread_in_decades": 1.9}, {"celsius": 300, "log10_per_second": {"r²SCAN+rVV10": 5.0, "CCSD(T) on a cluster": 3.7, "HSE06-D3(BJ)": 4.9, "rev-vdW-DF2": 5.3, "RPBE": null, "ωB97M-V on a cluster": 4.9}, "spread_in_decades": 1.6}, {"celsius": 400, "log10_per_second": {"r²SCAN+rVV10": 6.0, "CCSD(T) on a cluster": 4.9, "HSE06-D3(BJ)": 6.0, "rev-vdW-DF2": 6.2, "RPBE": null, "ωB97M-V on a cluster": 6.0}, "spread_in_decades": 1.3}]}]}, "notes": ["A separate search over sites and conformers found no product of this equation alone that lies more than 0.05 eV below this path's.", "HSE06-D3(BJ)'s exact exchange is on VASP's coarser grid (PRECFOCK = Fast). "], "states": {"about": "All of these are r²SCAN+rVV10's, unless a key names another method. An atom's number is its place in the cell, and a bonded neighbour is any atom within about 1.3 times the sum of the covalent radii, which at a saddle can be a mere contact. Energies count from the surface before the step, with any arriving gas far away. An imaginary wavenumber is from DFT's curvature along a direction that the optimiser's model gave, so its size is roughly a lower limit. Stiff vibrations are the harmonic ones above 1300 cm⁻¹, of the atoms around the reacting bonds alone. A slab's gap and edges are those of the whole thin slab at its k-points, surface states and underside included, so they aren't the material's own. Where a molecule has no bound empty level, its LUMO is a state of its box. The dipole is the whole cell's, and is positive where its positive end is on top. Bader's charges are from VASP's smooth valence density, in basins that critic2 found, and in tests lay up to 0.23 e from those of our DFT code (about 6% of Si's, and 10% of H's). Bader's charges are left out where their basins were doubtful, and on a slab with covalent bonds between like atoms, where their signs can mislead. Hirshfeld's are on another scale, and are usually several times smaller. ", "in_order": [{"state": "the surface before the step", "is": "a minimum", "lengths_Å": {"Si100–Cl105": 2.04}, "bonded_neighbours_Å": {"Si100": "O99 1.64, O92 1.64, Cl105 2.04, Si102 2.34", "Cl105": "Si100 2.04"}, "bader_charges_e": {"Si100": 2.46, "Cl105": -0.74}, "hirshfeld_charges_e": {"Si100": 0.41, "Cl105": -0.1}, "gap_eV": {"r²SCAN+rVV10": 5.68, "HSE06-D3(BJ)": 6.47}, "band_edges_from_the_vacuum_eV": {"r²SCAN+rVV10": {"highest_filled": -7.72, "lowest_empty": -2.05}, "HSE06-D3(BJ)": {"highest_filled": -8.29, "lowest_empty": -1.82}}, "dipole_e_Å": -0.51}, {"state": "the arriving gas", "is": "a molecule of H₂O", "lengths_Å": {"O106–H107": 0.96}, "stiff_vibrations_per_cm": [1629, 3778, 3882], "bonded_neighbours_Å": {"O106": "H107 0.96, H108 0.96", "H107": "O106 0.96"}, "bader_charges_e": {"O106": -1.25, "H107": 0.62}, "hirshfeld_charges_e": {"O106": -0.31, "H107": 0.15}, "homo_lumo_gap_eV": {"r²SCAN+rVV10": 7.19, "HSE06-D3(BJ)": 7.95}}, {"state": "the adsorbed complex", "is": "a minimum off the path, the lowest that was found with the gas whole, which may lie at another site", "energy_eV": -0.57, "lengths_Å": {"O106–H107": 0.97, "O106–H96": 1.7, "H107–O97": 2.11}, "stiff_vibrations_per_cm": [1642, 3681, 3814], "bonded_neighbours_Å": {"H96": "O95 0.99", "O97": "H98 0.99, Si74 1.61", "O106": "H108 0.96, H107 0.97", "H107": "O106 0.97"}, "bader_charges_e": {"H96": 0.71, "O97": -1.5, "O106": -1.29, "H107": 0.67, "sum over the atoms from the gas": 0.03}, "hirshfeld_charges_e": {"H96": 0.12, "O97": -0.29, "O106": -0.24, "H107": 0.14}, "gap_eV": {"r²SCAN+rVV10": 5.76, "HSE06-D3(BJ)": 6.58}, "dipole_e_Å": -0.5}, {"state": "the path's start", "is": "a minimum", "energy_eV": -0.09, "lengths_Å": {"H107–Cl105": 2.27, "Si100–O106": 2.08, "O106–H107": 0.97, "Si100–Cl105": 2.12}}, {"state": "the saddle", "is": "a saddle", "energy_eV": 0.14, "lengths_Å": {"H107–Cl105": 1.9, "Si100–O106": 1.77, "O106–H107": 1.02, "Si100–Cl105": 2.6}, "angles_deg": {"O106–H107–Cl105": 128, "Si100–Cl105–H107": 57, "H107–O106–Si100": 103, "Cl105–Si100–O106": 72}, "stiff_vibrations_per_cm": [1464, 2802, 2864], "bonded_neighbours_Å": {"Si100": "O99 1.64, O92 1.68, O106 1.77, Si102 2.32, Cl105 2.60", "Cl105": "Si100 2.60", "O106": "H108 1.02, H107 1.02, Si100 1.77", "H107": "O106 1.02"}, "hirshfeld_charges_e": {"Si100": 0.43, "Cl105": -0.28, "O106": -0.15, "H107": 0.13}, "gap_eV": {"r²SCAN+rVV10": 4.85, "HSE06-D3(BJ)": 5.61}, "dipole_e_Å": -0.81}, {"state": "the path's end", "is": "a minimum", "energy_eV": -0.6, "lengths_Å": {"H107–Cl105": 1.32, "Si100–O106": 1.64, "O106–H107": 1.73, "Si100–Cl105": 4.37}, "stiff_vibrations_per_cm": [2420, 3386], "bonded_neighbours_Å": {"Si100": "O106 1.64, O92 1.65, O99 1.65, Si102 2.32", "Cl105": "H107 1.32", "O106": "H108 0.98, Si100 1.64", "H107": "Cl105 1.32"}, "hirshfeld_charges_e": {"Si100": 0.46, "Cl105": -0.09, "O106": -0.26, "H107": 0.08}, "gap_eV": {"r²SCAN+rVV10": 5.63, "HSE06-D3(BJ)": 6.44}, "dipole_e_Å": -0.74}, {"state": "the surface after the step", "is": "a minimum", "lengths_Å": {"Si100–O106": 1.61}, "stiff_vibrations_per_cm": [3567], "bonded_neighbours_Å": {"Si100": "O106 1.61, O92 1.66, O99 1.66, Si102 2.32", "O106": "H108 0.97, Si100 1.61"}, "hirshfeld_charges_e": {"Si100": 0.45, "O106": -0.3}, "gap_eV": {"r²SCAN+rVV10": 5.49, "HSE06-D3(BJ)": 6.3}, "band_edges_from_the_vacuum_eV": {"r²SCAN+rVV10": {"highest_filled": -7.65, "lowest_empty": -2.16}, "HSE06-D3(BJ)": {"highest_filled": -8.26, "lowest_empty": -1.95}}, "dipole_e_Å": -0.63}, {"state": "the leaving gas", "is": "a molecule of HCl", "lengths_Å": {"H107–Cl105": 1.28}, "stiff_vibrations_per_cm": [2972], "bonded_neighbours_Å": {"Cl105": "H107 1.28", "H107": "Cl105 1.28"}, "bader_charges_e": {"Cl105": -0.29, "H107": 0.29}, "hirshfeld_charges_e": {"Cl105": -0.11, "H107": 0.11}, "homo_lumo_gap_eV": {"r²SCAN+rVV10": 7.8, "HSE06-D3(BJ)": 8.31}}]}, "structures": {"about": "Positions in Å of the reacting groups and the atoms that hold them, with the vacuum along +z. The slab is periodic in its plane, so two bonded atoms may be printed a cell apart. The minima and saddles are r²SCAN+rVV10's.", "the path's start": "O92 11.24 1.74 15.76; O99 11.96 4.59 15.61; Si100 11.86 3.14 16.41; Si102 14.18 2.52 16.40; Cl105 11.91 3.13 18.53; O106 9.91 3.69 16.83; H107 9.80 3.56 17.78; H108 9.06 3.38 16.41", "the saddle": "O92 11.21 1.77 15.72; O99 11.79 4.44 15.29; Si100 11.57 3.26 16.41; Si102 13.59 2.69 17.40; Cl105 11.62 5.14 18.21; O106 9.96 3.39 17.13; H107 10.04 4.20 17.73; H108 9.06 3.20 16.69", "the path's end": "O92 11.21 1.77 15.71; O99 11.86 4.53 15.47; Si100 11.39 3.26 16.41; Si102 13.12 3.04 17.93; Cl105 8.80 6.10 18.47; O106 9.98 3.64 17.13; H107 9.42 5.07 17.94; H108 9.12 3.29 16.80"}, "notes_on_the_results": {"doubts": ["The path's start lies 0.48 eV above the adsorbed complex. No path up to it was converged, so a higher saddle may lie there. Or a much easier way may start from that complex."]}, "run_times": ["search for the lowest product with the learned potential PET-MAD and D3(BJ), 3 runs (107 to 109 atoms): 422 to 810 s each on 16 vCPUs (AMD EPYC).", "first guesses at the step's saddles with the learned potential PET-MAD and D3(BJ), 3 runs (107 to 109 atoms): 455 to 728 s each on 16 vCPUs (AMD EPYC, Intel Xeon).", "relaxations with a learned potential, and not DFT, 4 runs (105 to 108 atoms): 24 to 52 s each on one shared H100.", "checks of the proposed structures with the learned potential PET-MAD and D3(BJ), 4 runs (107 to 109 atoms): 45 to 512 s each on 8 vCPUs (AMD EPYC).", "search for the step's paths with the learned potential PET-MAD and D3(BJ) (108 atoms): 5,924 s on 16 vCPUs (AMD EPYC).", "searches for saddles and their ends with a learned potential, and not DFT, 3 runs (108 atoms): 15 to 315 s each on one shared H100.", "single points of a molecule or a capped cluster in HSE06-D3(BJ), ωB97M-V, r²SCAN+rVV10, in a triple-zeta basis, in PySCF, 7 runs (2 to 13 atoms): 6 to 76 s each on 8 vCPUs (AMD EPYC).", "CCSD(T) of a molecule or a capped cluster in a triple-zeta basis, with MP2 in a quadruple-zeta one, in PySCF, 7 runs (2 to 13 atoms): 6 to 184 s each on 8 vCPUs (AMD EPYC)."]}